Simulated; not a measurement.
{"formula": "BaSrMgSbAs", "space_group": "Cmc2_1", "property": "orbital make-up of the electronic states", "method": {"name": "r²SCAN+rVV10, with Löwdin's projections of the states", "program": "our DFT code", "known_error": "In our tests on 61 crystals, our DFT code and VASP agreed within 0.05 eV on a centre and 1 point on a share nine times in ten, but another choice of orbitals often changes a share by 10 to 60% of itself, and typically moves a centre by 0.1 eV, or by 0.3 for an early metal's d and 0.7 for a metal's p."}, "notes": ["Our DFT code projects the states on free atoms' orbitals, made orthogonal by Löwdin's method, and our own script averages over energy, so counts and shares are approximate.", "A shell's centre is the mean energy of the middle 80% of its filled states, over all its element's atoms, and its marks are the means around their 10% and 90% points. Its count includes its share of the bonds, so a formally empty shell has one too.", "Energies are from the valence-band top, and states are counted down to −17 eV. A shell may have gaps between its marks, so its centre is a mean and needn't be a level. Weight in a distant band can pull a mark far out, and the centre too.", "The shares of the highest filled and the lowest empty state are means over any states that are degenerate with them. Those within 0.3 eV can differ, since a flatter band nearby can outweigh that state.", "The rest of the states lies in shells that aren't named, such as most elements' outer s, or in no orbital, as between the atoms. Most metals' empty p shells aren't projected on, so their neighbours' counts and shares take in part of that weight.", "The empty d shells of Ba and Sr are projected on for the shares, and not for the counts.", "The d shells of Ba and Sr are wide enough to take in part of the neighbours' states, so their weight in the filled states can be too high.", "These states are calculated without spin–orbit coupling, which would split Ba 5p and Sb 5p.", "The remaining notes are on the crystal's structure and ground state.", "Without spin–orbit coupling, a narrow gap in r²SCAN+rVV10 of a compound of Sb, Te, Hg or Tl can be too wide as well as too narrow."], "structure": {"cell": {"a": 4.587, "b": 16.967, "c": 8.522}, "sites": [["Ba", "4a", 0, 0.0499, 0], ["Sr", "4a", 0, 0.2108, 0.3582], ["Mg", "4a", 0, 0.4008, 0.1473], ["Sb", "4a", 0, 0.4358, 0.8065], ["As", "4a", 0, 0.1755, 0.7173]], "relaxed_in": "r²SCAN+rVV10", "starting_structure": "a calculated one from the Open Quantum Materials Database"}, "values": {"filled_shells": {"Ba 5p": {"electrons_per_atom": 6.0, "centre_eV": -13.29, "lower_mark_eV": -13.4, "upper_mark_eV": -12.7}, "Sb 5s": {"electrons_per_atom": 1.8, "centre_eV": -8.27, "lower_mark_eV": -8.6, "upper_mark_eV": -7.5}, "Sb 5p": {"electrons_per_atom": 4.9, "centre_eV": -1.39, "lower_mark_eV": -2.9, "upper_mark_eV": -0.6}, "As 4s": {"electrons_per_atom": 1.8, "centre_eV": -9.8, "lower_mark_eV": -10.0, "upper_mark_eV": -9.0}, "As 4p": {"electrons_per_atom": 4.9, "centre_eV": -1.66, "lower_mark_eV": -3.1, "upper_mark_eV": -0.8}}, "shares_within_0.3_eV_of_the_valence_band_top_percent": {"Sb 5p": 70, "Ba 5d": 11, "Sr 4d": 8, "As 4p": 7, "the rest": 4}, "shares_within_0.3_eV_of_the_conduction_band_bottom_percent": {"Ba 5d": 39, "Sr 4d": 30, "Sb 5p": 6, "As 4p": 3, "As 4s": 2, "Sb 5s": 1, "the rest": 19}, "shares_of_the_highest_filled_state_percent": {"Sb 5p": 75, "Ba 5d": 10, "Sr 4d": 6, "As 4p": 6, "the rest": 3}, "shares_of_the_lowest_empty_state_percent": {"Ba 5d": 45, "Sr 4d": 35, "Sb 5p": 5, "As 4p": 2, "the rest": 12}}, "ground_state": {"method": "r²SCAN+rVV10", "program": "our DFT code", "energy_above_hull_meV_per_atom": 50, "magnetic_order": "none"}, "notes_on_the_results": {"notes": ["The highest energy at which Ba 5p holds most of the states is −13.06 eV, and the next band begins 2.90 eV above that."]}, "run_times": {"this_property": ["Our DFT code, r²SCAN+rVV10 single point with density of states, 2 runs (10 atoms, 108 k-points, 1,183-point k-mesh for the density of states): 63 to 74 s each on 16 vCPUs (AMD EPYC).", "Of these, the runs added for the analysis of the shells (methods run: r²SCAN+rVV10) used 17 vCPU-minutes.", "Of these, the runs added for the analysis of the band edges (methods run: r²SCAN+rVV10) used 20 vCPU-minutes.", "A calculation may also rest on runs that weren't added for it."]}}